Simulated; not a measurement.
{"material": "amorphous SiO₂/largely crystalline HfO₂ with an oxide layer of 75% Ti and 25% C", "family": "dipole layers between amorphous silica and largely crystalline hafnia", "design": {"dopant": "Ti", "codopant": "C", "share": 25}, "added_cations_1e14_per_cm2": {"C": 1.81, "Ti": 5.44}, "method": "Learned potentials made this structure. NEP89 quenched the two films, and PET-MAD relaxed them, and then, with every mass set to 25 u, melted the middle of the stack at 5000 K, held it at 3200 K for 4.5 ps, cooled it to 1400 K in 9 ps and then to 100 K, and relaxed it. r²SCAN at 500 eV (PAW, Γ point, dipole correction) then relaxed it for up to 12 steps, towards 0.12 eV/Å. Atoms tagged 0 stayed where the potentials put them, and those tagged 2 moved as one body. The undoped stacks' and crystalline oxides' values were calculated beforehand in the DFT code, with the same PAW files. A threshold shift is the vacuum step of a blank, which is the same stack with a layer of HfO₂, less this stack's. In trials with C alone, no chain of bonds joined the silica to the hafnia in 12 of 16 cells. The shift of such a cell is that of two separate faces with the oxide between them, and not of a bonded gate stack. About half of the carbon was free CO₂.", "check_against_measurements": "This method missed its check: for six elements, differences between mean shifts were 0.32 V off, where 0.25 was allowed and predicting no change gives 0.44. That supports a large change's direction, and not its size. The other quantities are unchecked. No measured shift was compared for C. Measured with Ti alone, in other stacks: about +0.25 V for 1 nm of its oxide (Maeng et al., Applied Physics Letters 96, 082905, 2010).", "limits": "There is no silicon channel, gate metal or fixed charge, and the layer was put at the interface by hand. The potentials have no explicit long-range electrostatics. PET-MAD's energies favour large dipoles more than r²SCAN's do, so it probably exaggerates differences between layers. The slab's free faces can set its gap. The melt's height is fixed by an assumed volume for each oxide, which the added thickness mostly repeats.", "note": "This is one small glass. Its step scatters from glass to glass by 0.6 to 1.2 V, depending on the layer, so only the mean of many is a prediction. A state's shares are as the DFT code divides it among the atoms, and another division would give other shares.", "zero_of_the_shifts": "The blank only adds HfO₂ to HfO₂, which should shift nothing, yet its vacuum step lies 0.26 ± 0.05 V from that of the stack with no layer, for an unknown cause. So the zero of these shifts is unsure by about that much, and those from the blank were mostly more negative than the measured ones. This layer's mean shift is negative from the blank and positive from the stack with no layer, so the calculation doesn't show which way it moves a threshold.", "threshold_shift_of_all_cells_V": {"mean": -0.143, "standard_error": 0.059, "cells": 124, "mean_from_the_stack_with_no_layer": 0.131}, "r2SCAN": {"vacuum_step_hafnia_less_silica_eV": -1.7, "slab_gap_eV": 3.439, "highest_filled_state_shares": {"O": 0.93, "Si": 0.0, "Hf": 0.05, "Ti": 0.01, "C": 0.0}, "lowest_empty_state_shares": {"O": 0.19, "Si": 0.0, "Hf": 0.01, "Ti": 0.8, "C": 0.0}, "threshold_shift_V": -0.196, "largest_force_left_eV_per_angstrom": 0.15, "dopants": {"C": {"effective_coordination_number": 2.95, "oxygen_bond_angstrom": 1.275, "share_of_its_oxygens_on_Si": 0.0, "share_of_its_oxygens_on_Hf": 0.83}, "Ti": {"effective_coordination_number": 4.27, "oxygen_bond_angstrom": 1.859, "share_of_its_oxygens_on_Si": 0.48, "share_of_its_oxygens_on_Hf": 0.39}}, "Si_O_Si_bridges": 40, "oxygens_on_one_Si": 16, "O_O_bonds": 0}, "structure_from_the_learned_potentials": {"cell_angstrom": [10.5, 10.5, 29.0], "elements": "O O O O Si Si O Si Si Si Si O O Si O O O O Si O O O Si O O O Si Si O Si Si Si Si O O O O Si O O O Si O Si O O O O Si O O O O O O Si Si O Si O O O O O Si O O O O Si O O Hf O O O O O O O O O O O O O O Hf O Hf O Hf O O Hf O O O O O Hf Hf O Hf O O O O O Hf O Hf Hf Hf O Hf O Hf O Hf O O O O O O Hf Hf Hf O Hf O O O Hf Hf Hf O O O O Hf Hf O O O O O O Ti O C O C O O Ti Ti O O Ti O O O Ti Ti O O", "tags": "111001101011111101001001001001000101011101111011100000110100111010100101112111121122211222112212121121212222222112221212121211122212112121121112111111111111111111111111", "positions_angstrom": [[1.878, 2.939, 9.842], [0.323, 4.146, 18.139], [0.759, 7.699, 13.898], [1.158, 9.436, 7.226], [10.282, 9.322, 8.032], [7.558, 6.449, 12.146], [2.446, 0.443, 10.24], [3.871, 9.848, 6.54], [1.594, 1.691, 10.791], [7.702, 5.45, 6.492], [3.827, 0.213, 9.439], [3.953, 6.819, 10.616], [1.672, 5.258, 11.11], [8.05, 7.421, 16.24], [6.115, 1.847, 11.429], [9.795, 3.71, 14.453], [6.388, 6.367, 6.292], [10.067, 9.816, 12.153], [8.786, 3.986, 8.885], [4.925, 8.612, 6.37], [10.232, 4.518, 9.38], [4.45, 1.598, 8.862], [5.206, 7.167, 7.053], [4.868, 10.167, 10.569], [5.641, 7.363, 8.618], [8.546, 9.056, 5.452], [6.194, 4.713, 15.777], [4.771, 2.083, 7.348], [7.656, 3.997, 5.757], [1.303, 4.429, 9.776], [1.164, 9.407, 5.614], [3.706, 4.853, 7.948], [9.131, 0.048, 5.855], [4.874, 4.93, 9.114], [3.899, 6.18, 7.013], [8.003, 3.338, 10.173], [9.299, 10.493, 7.485], [8.326, 3.757, 13.731], [6.22, 10.016, 12.892], [6.633, 7.231, 13.237], [9.624, 7.906, 7.571], [9.708, 0.049, 10.753], [1.551, 7.793, 11.298], [7.691, 2.124, 11.218], [4.127, 0.984, 12.813], [0.422, 7.996, 5.206], [0.035, 1.402, 10.546], [6.591, 6.205, 10.842], [5.308, 6.334, 9.847], [3.931, 3.467, 7.116], [6.352, 2.299, 7.216], [4.395, 0.877, 6.305], [0.125, 0.099, 5.148], [2.744, 9.601, 5.355], [8.206, 0.643, 10.724], [0.711, 3.701, 15.231], [9.46, 7.758, 5.936], [1.847, 0.636, 14.517], [7.792, 2.586, 6.562], [8.871, 6.288, 5.716], [8.027, 5.06, 12.841], [8.281, 2.506, 12.702], [3.624, 1.77, 17.538], [8.246, 1.367, 5.573], [5.359, 0.484, 11.907], [8.867, 2.793, 7.774], [1.823, 2.102, 12.305], [2.251, 5.004, 8.647], [7.91, 5.144, 8.097], [2.599, 6.563, 11.469], [3.472, 9.816, 8.128], [10.181, 9.452, 9.634], [1.613, 2.522, 18.316], [4.032, 9.644, 17.951], [1.34, 9.429, 23.849], [8.96, 7.216, 11.842], [0.26, 6.027, 19.686], [2.089, 3.687, 14.289], [4.809, 5.07, 15.057], [6.582, 5.931, 23.851], [2.95, 2.614, 20.173], [1.058, 5.145, 15.907], [1.654, 7.679, 22.032], [9.398, 9.434, 23.799], [9.394, 5.938, 23.806], [8.018, 9.52, 20.03], [0.209, 2.402, 19.829], [5.435, 0.681, 23.42], [4.185, 4.188, 21.839], [8.027, 5.934, 22.33], [6.186, 0.133, 19.398], [4.226, 7.501, 19.718], [4.184, 0.681, 21.834], [6.91, 4.183, 22.036], [2.934, 5.551, 14.73], [6.909, 0.682, 22.035], [3.026, 5.89, 20.25], [4.14, 5.941, 23.797], [8.214, 6.027, 20.109], [5.725, 1.608, 16.856], [5.439, 4.183, 23.423], [4.11, 0.776, 19.573], [6.909, 7.683, 22.038], [4.137, 4.202, 19.708], [1.658, 0.681, 22.032], [9.437, 0.683, 21.845], [9.396, 2.432, 23.8], [6.583, 9.433, 23.852], [1.655, 4.185, 22.026], [2.772, 9.43, 22.316], [4.142, 9.434, 23.789], [9.547, 0.775, 19.549], [1.697, 9.375, 18.587], [0.192, 0.681, 23.427], [9.436, 4.185, 21.847], [5.434, 7.682, 23.424], [0.287, 7.702, 17.748], [0.193, 4.182, 23.427], [5.106, 7.124, 17.714], [0.19, 7.68, 23.43], [3.207, 9.305, 20.247], [1.339, 5.928, 23.85], [6.138, 8.44, 19.686], [1.339, 2.435, 23.843], [0.043, 9.366, 19.814], [5.522, 5.716, 19.846], [7.002, 2.454, 18.35], [2.775, 5.933, 22.318], [8.025, 9.433, 22.328], [4.142, 2.434, 23.788], [9.571, 4.184, 19.726], [6.583, 2.432, 23.847], [5.386, 2.542, 19.552], [1.858, 9.41, 16.496], [8.027, 2.432, 22.326], [9.559, 7.591, 19.529], [2.774, 2.434, 22.314], [2.525, 6.988, 16.081], [8.197, 2.444, 20.188], [9.437, 7.68, 21.846], [2.67, 7.535, 18.441], [1.454, 5.859, 17.911], [6.855, 5.891, 18.422], [4.184, 7.681, 21.836], [2.182, 0.7, 19.176], [5.9, 4.237, 17.326], [2.859, 4.323, 18.1], [10.088, 9.645, 15.437], [3.07, 6.341, 12.995], [6.171, 8.709, 14.16], [7.184, 3.741, 14.923], [4.502, 1.843, 16.565], [7.065, 6.082, 16.159], [6.737, 9.532, 19.665], [0.885, 2.428, 16.231], [8.132, 7.495, 17.905], [0.488, 8.057, 15.675], [0.043, 8.076, 12.282], [9.442, 7.02, 15.61], [4.128, 2.119, 15.394], [0.766, 0.367, 15.984], [4.654, 8.545, 15.123], [0.348, 0.577, 17.815], [8.342, 1.08, 18.028], [2.874, 1.832, 13.77], [3.935, 8.239, 16.803], [8.097, 4.219, 18.326], [7.362, 8.695, 15.559]]}, "structure_after_r2SCAN": {"cell_angstrom": [10.5, 10.5, 29.0], "elements": "O O O O Si Si O Si Si Si Si O O Si O O O O Si O O O Si O O O Si Si O Si Si Si Si O O O O Si O O O Si O Si O O O O Si O O O O O O Si Si O Si O O O O O Si O O O O Si O O Hf O O O O O O O O O O O O O O Hf O Hf O Hf O O Hf O O O O O Hf Hf O Hf O O O O O Hf O Hf Hf Hf O Hf O Hf O Hf O O O O O O Hf Hf Hf O Hf O O O Hf Hf Hf O O O O Hf Hf O O O O O O Ti O C O C O O Ti Ti O O Ti O O O Ti Ti O O", "tags": "111001101011111101001001001001000101011101111011100000110100111010100101112111121122211222112212121121212222222112221212121211122212112121121112111111111111111111111111", "positions_angstrom": [[1.516, 2.788, 9.584], [0.093, 3.998, 18.078], [0.591, 7.325, 13.746], [1.158, 9.436, 7.226], [10.282, 9.322, 8.032], [7.426, 6.32, 12.126], [2.459, 0.427, 10.204], [3.871, 9.848, 6.54], [1.67, 1.703, 10.76], [7.702, 5.45, 6.492], [3.851, 0.2, 9.431], [3.849, 6.789, 10.498], [1.685, 5.06, 11.073], [7.936, 7.238, 16.119], [6.115, 1.812, 11.429], [9.638, 3.752, 14.513], [6.388, 6.367, 6.292], [9.826, 9.521, 12.17], [8.786, 3.986, 8.885], [4.925, 8.612, 6.37], [10.188, 4.63, 9.333], [4.45, 1.598, 8.862], [5.206, 7.167, 7.053], [4.88, 10.15, 10.569], [5.641, 7.363, 8.618], [8.546, 9.056, 5.452], [6.01, 4.573, 15.655], [4.771, 2.083, 7.348], [7.656, 3.997, 5.757], [1.24, 4.364, 9.685], [1.164, 9.407, 5.614], [3.706, 4.853, 7.948], [9.131, 0.048, 5.855], [4.877, 4.896, 9.088], [3.899, 6.18, 7.013], [8.036, 3.337, 10.194], [9.299, 10.493, 7.485], [8.198, 3.666, 13.76], [6.364, 10.009, 12.821], [6.577, 7.214, 13.188], [9.624, 7.906, 7.571], [9.74, -0.02, 10.867], [1.402, 7.6, 11.147], [7.698, 2.103, 11.212], [4.15, 0.768, 12.924], [0.422, 7.996, 5.206], [0.188, 1.24, 11.136], [6.459, 6.108, 10.845], [5.245, 6.315, 9.811], [3.931, 3.467, 7.116], [6.352, 2.299, 7.216], [4.395, 0.877, 6.305], [0.125, 0.099, 5.148], [2.744, 9.601, 5.355], [8.297, 0.683, 10.667], [0.587, 3.677, 15.23], [9.46, 7.758, 5.936], [1.56, 0.689, 14.198], [7.792, 2.586, 6.562], [8.871, 6.288, 5.716], [7.782, 4.952, 12.9], [8.27, 2.437, 12.713], [3.354, 1.566, 17.404], [8.246, 1.367, 5.573], [5.375, 0.441, 11.922], [8.867, 2.793, 7.774], [2.365, 2.411, 12.011], [2.251, 5.004, 8.647], [7.91, 5.144, 8.097], [2.525, 6.442, 11.364], [3.472, 9.816, 8.128], [10.249, 9.534, 9.634], [1.349, 2.328, 18.173], [3.849, 9.511, 17.865], [1.019, 9.248, 23.674], [8.859, 6.935, 11.698], [-0.055, 5.838, 19.686], [1.877, 3.635, 14.196], [4.672, 4.958, 14.878], [6.262, 5.749, 23.677], [2.674, 2.436, 20.023], [1.028, 5.094, 15.95], [1.334, 7.497, 21.858], [9.077, 9.252, 23.625], [9.073, 5.756, 23.632], [7.765, 9.323, 19.855], [-0.098, 2.19, 19.658], [5.114, 0.5, 23.246], [3.864, 4.007, 21.664], [7.706, 5.753, 22.155], [5.934, -0.051, 19.284], [3.967, 7.359, 19.506], [3.864, 0.5, 21.66], [6.59, 4.002, 21.862], [2.801, 5.464, 14.588], [6.588, 0.501, 21.861], [2.643, 5.725, 19.976], [3.82, 5.76, 23.623], [7.903, 5.86, 19.961], [5.459, 1.44, 16.731], [5.118, 4.001, 23.249], [3.838, 0.581, 19.402], [6.588, 7.501, 21.864], [3.903, 3.987, 19.544], [1.337, 0.5, 21.857], [9.116, 0.501, 21.671], [9.076, 2.251, 23.626], [6.263, 9.251, 23.677], [1.334, 4.003, 21.852], [2.452, 9.249, 22.141], [3.821, 9.252, 23.614], [9.279, 0.571, 19.353], [1.44, 9.206, 18.392], [-0.129, 0.499, 23.252], [9.115, 4.003, 21.672], [5.114, 7.5, 23.25], [0.13, 7.498, 17.686], [-0.128, 4.0, 23.253], [4.923, 7.017, 17.516], [-0.131, 7.498, 23.256], [2.878, 9.087, 20.075], [1.018, 5.746, 23.676], [5.894, 8.24, 19.512], [1.019, 2.253, 23.669], [-0.215, 9.205, 19.656], [5.197, 5.576, 19.673], [6.761, 2.292, 18.185], [2.454, 5.751, 22.144], [7.704, 9.251, 22.154], [3.821, 2.252, 23.614], [9.269, 3.983, 19.579], [6.262, 2.251, 23.673], [5.119, 2.353, 19.373], [1.762, 9.344, 16.321], [7.706, 2.251, 22.152], [9.297, 7.435, 19.408], [2.453, 2.252, 22.139], [2.45, 7.099, 15.664], [7.894, 2.262, 20.016], [9.116, 7.498, 21.671], [2.507, 7.395, 18.143], [1.278, 5.668, 18.125], [6.589, 5.764, 18.278], [3.863, 7.499, 21.662], [1.898, 0.515, 19.051], [5.635, 4.118, 17.192], [2.637, 4.082, 17.97], [10.039, 9.386, 15.208], [3.035, 6.274, 12.877], [6.177, 8.716, 14.089], [7.02, 3.536, 14.91], [4.246, 1.717, 16.464], [6.906, 5.934, 16.022], [6.481, 9.346, 19.502], [0.712, 2.327, 16.142], [7.948, 7.309, 17.78], [0.433, 7.776, 15.51], [-0.1, 7.817, 12.152], [9.334, 6.808, 15.528], [3.887, 2.125, 15.325], [0.619, 0.188, 15.751], [4.632, 8.656, 15.015], [0.091, 0.364, 17.592], [8.076, 0.911, 17.844], [2.826, 1.789, 13.656], [3.797, 8.188, 16.588], [7.838, 4.061, 18.163], [7.338, 8.585, 15.501]]}, "run_times": ["melt and quench of 2 cells with the learned potential PET-MAD, 64 runs (168 atoms): 2,254 to 6,858 s each on 4 vCPUs (AMD EPYC, Intel Xeon).", "r²SCAN relaxation, 124 runs (168 atoms): 97 to 1,110 s each on 16 vCPUs (AMD EPYC, Intel Xeon).", "HSE06 single point, 4 runs (168 atoms): 434 to 783 s each on 16 vCPUs (AMD EPYC, Intel Xeon)."]}